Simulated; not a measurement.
{"material": "amorphous Hf₂Si₂O₅N₂", "defect": "O vacancy", "method": "These results are calculated by density functional theory, in the hybrid HSE06 unless a key names another functional. The film is modelled by 6 periodic cells, with no surface, which were chosen from 12 for a low energy, a wide gap and few dangling bonds. First the learned potential PET-MAD-S 1.6 quenched them from the melt at about 70 K/ps, with springs to keep hot anions from pairing. r²SCAN then aged each by keeping whichever of over 100 local disturbances lowered it, and r²SCAN+rVV10 relaxed it to zero stress. Plain r²SCAN then relaxed its atoms once more. Each site is a random O atom of a cell. The film only relaxes about the defect, and isn't melted or annealed with it. The search can move the defect by a bond or more, and to another place at each charge. Our plane-wave PAW DFT code relaxed each charge at fixed volume and spin, first in r²SCAN (500 eV) from distorted starts and from the neighbouring charges' structures, and then in HSE06 (450 eV) from the best of those, at Γ. Spin–orbit coupling and zero-point motion are left out. Charged cells have Kumagai and Oba's correction, and vertical levels that of Gake et al., both in our own code, with the film's dielectric constants from perturbation theory in r²SCAN, at Γ in one to three of its cells.", "known_error": "In our tests, mostly on vacancies, H and main-group guests in oxides and nitrides, a site's thermodynamic level in HSE06 moved by 0.05 eV in VASP at the same structures (root mean square), by 0.2 in a cell four times as large, and by 0.2 with 60% more starts, which moved a mean of six sites by 0.1. Most hardly moved, and a few by 1 eV or more. Those starts moved HSE06's vertical levels by 0.4 eV, and formation energies in both HSE06 and r²SCAN by 0.2, apart from two sites in Si₃N₄. Where we compared them, HSE06's gaps of such cells lay from about 1.5 eV under measured ones (SiO₂ and AlN) to about 1 over (Nb₂O₅), so whether a level near an edge is in a real film's gap isn't settled.", "check_against_measurements": "We found no measured level of an identified defect in an amorphous nitride. In HSE06, eleven vertical levels in amorphous oxides were 0.9 eV from measured absorption, photoemission and detrapping energies (root mean square), which misses our bar of 0.6, though an absorption also has the attraction that these leave out. The error in a change was 1.2 eV, against 2.1 for predicting none. HSE06's thermodynamic levels in two silicate glasses failed against redox potentials in melts: under 80% of pairs were in order, and changes were worse than predicting none. A melt compensates each charge and these cells don't, and the errors follow the defect's charge, by about 1 eV for each unit.", "definitions": "A level is the Fermi level at which two relaxed charges are equal in energy, whatever barrier lies between them. A vertical level keeps the atoms of its first charge, and has no attraction between electron and hole. Each method's edges are its own highest filled and lowest empty levels of the same cell with nothing added. They can be tail states, and they and the film's own traps can lie on the miscoordinated atoms that a fast quench leaves. U is the level at which a charge gains an electron less that at which it loses one. It is given only at sites where every carrier is on or beside the defect, so its mean needn't be the difference of the mean levels. A carrier counts as spread if under about half of it lies in a sphere of 15 atoms' volume. So small a cell can't hold a shallow, hydrogen-like state. A state with no unpaired electron is spin-restricted. Each method has its own state of each charge, which is the lowest that it found, except that one with a spread carrier has to be 0.7 eV lower to count, and one with a carrier trapped elsewhere 0.5 eV. Charges that weren't tried can be lower, as the film itself can trap further carriers. A bond is any contact within 0.45 Å of the covalent radii's sum that no third atom bridges at over 80°. Formation energies have the Fermi level at the method's own valence edge, and exchange atoms with O₂ molecules. They leave out what the glass itself gained, where undoing the defect shows a gain. That as first relaxed is of the vacancy where it was made, with no search. An atom's spin or share is that in its Voronoi cell.", "charges_tried": ["+2", "+1", "0", "−1", "−2"], "site": "3 of 6", "place_angstrom": [6.05, 0.85, 8.27], "bonds_of_the_O_that_was_there_in_r2scan": "Si at 1.62, Hf at 1.96 Å", "the_host_cells_atoms_by_number_of_bonds_in_r2scan": {"Hf": {"5": 3, "6": 10, "7": 6, "8": 1}, "N": {"3": 8, "4": 12}, "O": {"2": 19, "3": 29, "4": 2}, "Si": {"4": 20}}, "structure_before_relaxing_made_from_the_r2scan_host": {"lattice_angstrom": [[11.173, -0.176, -0.069], [-0.179, 10.905, -0.076], [-0.07, -0.076, 11.481]], "positions_angstrom": {"Hf1": [9.82, 8.28, 0.69], "Hf2": [6.39, 10.63, 3.7], "Hf3": [3.21, 0.43, 2.74], "Hf4": [1.34, 8.07, 3.59], "Hf5": [1.79, 8.19, 10.33], "Hf6": [5.56, 7.29, 6.98], "Hf7": [5.02, 3.92, 2.46], "Hf8": [0.6, 6.17, 7.95], "Hf9": [10.5, 5.46, 2.31], "Hf10": [8.42, 5.91, 7.16], "Hf11": [3.77, 10.14, 5.66], "Hf12": [1.84, 3.45, 2.27], "Hf13": [9.34, 8.34, 8.86], "Hf14": [0.58, 10.73, 4.97], "Hf15": [7.4, 6.37, 3.82], "Hf16": [4.96, 10.08, 8.61], "Hf17": [9.96, 3.58, 8.81], "Hf18": [3.8, 6.68, 1.12], "Hf19": [6.39, 7.44, 10.22], "Hf20": [0.14, 4.32, 5.33], "N21": [3.0, 10.17, 9.88], "N22": [1.26, 10.11, 2.89], "N23": [10.41, 0.23, 6.31], "N24": [4.33, 10.01, 3.67], "N25": [6.77, 5.69, 5.77], "N26": [5.77, 7.52, 0.62], "N27": [3.21, 7.57, 2.92], "N28": [-0.15, 3.75, 3.24], "N29": [8.05, 8.77, 10.76], "N30": [10.16, 4.67, 6.95], "N31": [0.41, 4.94, 9.56], "N32": [5.6, 9.84, 10.6], "N33": [5.9, 3.23, 7.0], "N34": [0.13, 6.4, 4.53], "N35": [2.65, 0.86, 4.87], "N36": [6.21, 8.26, 3.45], "N37": [6.58, 3.26, 1.05], "N38": [10.32, 7.41, 7.2], "N39": [2.17, 6.42, 11.23], "N40": [5.38, 3.5, 9.83], "O41": [4.33, 7.89, 5.35], "O42": [5.39, 3.59, 4.41], "O43": [4.85, 5.0, 0.46], "O44": [5.8, 5.7, 2.91], "O45": [3.55, 0.02, 7.58], "O46": [10.53, 1.79, 8.65], "O47": [4.35, 5.33, 6.32], "O48": [3.27, 4.53, 8.61], "O49": [7.12, 5.39, 10.91], "O50": [9.33, 2.32, 4.76], "O51": [8.28, 7.71, 2.04], "O52": [7.72, 0.86, 0.13], "O53": [3.26, 2.95, 6.56], "O54": [5.73, 0.74, 5.55], "O55": [3.17, 4.92, 2.18], "O56": [9.19, 3.77, 10.67], "O57": [1.89, 7.54, 8.53], "O58": [3.61, 2.39, 2.49], "O59": [2.57, 3.73, 10.94], "O60": [8.31, -0.14, 4.65], "O61": [9.6, 10.22, 8.66], "O62": [3.36, 8.66, 0.29], "O63": [2.17, 3.65, 4.31], "O64": [8.97, 2.17, 2.0], "O65": [6.62, 1.28, 2.65], "O66": [8.96, 6.23, 9.4], "O67": [0.69, 4.64, 0.92], "O68": [8.75, 5.17, 3.04], "O69": [10.76, 0.79, 3.36], "O70": [9.62, 6.13, 0.47], "O71": [10.89, 8.16, 10.39], "O72": [1.35, 1.44, 1.63], "O73": [0.79, 2.49, 5.97], "O74": [1.96, 9.22, 5.37], "O75": [1.73, 5.15, 6.59], "O76": [4.94, 7.91, 8.85], "O77": [6.12, 5.7, 8.39], "O78": [7.99, 1.48, 6.75], "O79": [5.44, 9.36, 6.83], "O80": [8.77, 7.02, 5.28], "O81": [7.54, 7.78, 7.85], "O82": [10.33, 10.18, 1.06], "O83": [6.92, 9.84, 1.54], "O84": [10.72, 8.76, 4.64], "O85": [3.07, 1.92, 9.27], "O86": [7.95, 4.03, 8.35], "O87": [1.12, 0.15, 8.35], "O88": [0.06, 7.61, 2.02], "O89": [4.17, 0.23, 1.01], "Si90": [2.61, 0.43, 8.86], "Si91": [5.66, 4.38, 5.75], "Si92": [6.31, 4.06, 8.46], "Si93": [2.3, 2.42, 5.38], "Si94": [6.02, 4.16, 11.29], "Si95": [10.72, 0.36, 7.96], "Si96": [0.38, 0.22, 2.14], "Si97": [9.03, 0.92, 5.64], "Si98": [1.39, 4.95, 10.96], "Si99": [10.34, 7.39, 5.42], "Si100": [8.78, 5.3, 10.76], "Si101": [3.14, 4.48, 7.02], "Si102": [9.96, 2.28, 3.25], "Si103": [7.15, 10.2, -0.09], "Si104": [4.07, 10.05, -0.21], "Si105": [6.72, 8.21, 1.81], "Si106": [4.5, 8.25, 3.76], "Si107": [7.47, 1.9, 1.4], "Si108": [3.61, 3.38, 9.73], "Si109": [6.37, 1.56, 6.84]}}, "gap_in_hse06_ev": 4.3, "gap_in_r2scan_ev": 3.34, "levels": [{"charges": "+2/+1", "above_valence_edge_in_hse06_ev": 3.22, "below_conduction_edge_in_hse06_ev": 1.09, "above_valence_edge_in_r2scan_ev": 2.41}, {"charges": "+1/0", "above_valence_edge_in_hse06_ev": 1.63, "below_conduction_edge_in_hse06_ev": 2.67, "above_valence_edge_in_r2scan_ev": 1.03}, {"charges": "0/−1", "above_valence_edge_in_hse06_ev": 3.39, "below_conduction_edge_in_hse06_ev": 0.91, "above_valence_edge_in_r2scan_ev": 2.72}, {"charges": "−1/−2", "above_valence_edge_in_hse06_ev": 4.13, "below_conduction_edge_in_hse06_ev": 0.17, "above_valence_edge_in_r2scan_ev": 3.46}, {"charges": "+2/0", "above_valence_edge_in_hse06_ev": 2.42, "below_conduction_edge_in_hse06_ev": 1.88, "above_valence_edge_in_r2scan_ev": 1.72}], "vertical_levels": [{"from_charge": "+1", "to_charge": "+2", "above_valence_edge_in_hse06_ev": -0.12, "below_conduction_edge_in_hse06_ev": 4.43, "notes_on_hse06": ["Here it lies within the valence band."]}, {"from_charge": "+1", "to_charge": "0", "above_valence_edge_in_hse06_ev": 3.46, "below_conduction_edge_in_hse06_ev": 0.84}, {"from_charge": "−1", "to_charge": "0", "above_valence_edge_in_hse06_ev": 2.3, "below_conduction_edge_in_hse06_ev": 2.0}, {"from_charge": "−2", "to_charge": "−1", "above_valence_edge_in_hse06_ev": 3.29, "below_conduction_edge_in_hse06_ev": 1.01}], "u_by_charge_in_hse06_ev": {"+1": -1.58, "0": 1.76, "−1": 0.74}, "neutral_formation_energy_as_first_relaxed_in_hse06_ev": 5.78, "neutral_formation_energy_as_first_relaxed_in_r2scan_ev": 5.98, "states_in_hse06": [{"charge": "+2", "unpaired_electrons": 0, "lowest_of_the_charges_tried_at_fermi_levels": "below 2.42 eV", "formation_energy_in_hse06_ev": 0.64, "formation_energy_in_r2scan_ev": 2.2, "correction_included_in_hse06_ev": 0.32, "unpaired_electrons_tried_in_either_method": [0], "starts": {"HSE06": 1, "r²SCAN": 9}, "largest_force_ev_per_angstrom": 0.027, "relaxed_positions_of_atoms_that_moved_over_0.15_angstrom": {"Hf2": [6.39, 10.48, 3.54], "Hf16": [4.79, 9.78, 8.7], "Hf19": [6.55, 7.2, 10.09], "N23": [10.26, 0.24, 6.31], "N25": [6.85, 5.82, 5.89], "N26": [5.76, 7.44, 0.44], "N32": [5.53, 10.1, 10.54], "N33": [5.81, 3.4, 6.93], "N36": [6.11, 8.04, 3.27], "O42": [6.0, 3.12, 4.61], "O43": [4.98, 4.95, 0.67], "O44": [5.67, 5.26, 3.79], "O45": [3.77, 0.12, 7.61], "O47": [4.33, 5.36, 6.11], "O54": [5.59, 0.71, 5.35], "O60": [8.21, -0.26, 4.64], "O61": [9.8, 10.22, 8.72], "O66": [8.82, 6.28, 9.49], "O78": [7.7, 1.54, 6.51], "O83": [6.8, 9.76, 1.46], "O87": [1.23, 0.23, 8.01], "O89": [4.04, 0.34, 0.97], "Si91": [5.73, 4.58, 5.49], "Si97": [8.88, 0.87, 5.59], "Si105": [6.68, 8.11, 1.66], "Si109": [6.27, 2.08, 5.93]}}, {"charge": "+1", "unpaired_electrons": 1, "carriers": "on or beside the defect", "formation_energy_in_hse06_ev": 3.86, "formation_energy_in_r2scan_ev": 4.62, "correction_included_in_hse06_ev": 0.08, "atoms_with_most_spin": [{"atom": "Si109", "spin": 0.52, "from_where_the_vacancy_was_made_angstrom": 1.7, "bonds": "O at 1.63, O at 1.63, N at 1.74 Å"}, {"atom": "Hf16", "spin": 0.14, "from_where_the_vacancy_was_made_angstrom": 2.1, "bonds": "O at 1.98, N at 2.03, O at 2.04, O at 2.08, N at 2.26 Å"}], "unpaired_electrons_tried_in_either_method": [1], "starts": {"HSE06": 1, "r²SCAN": 15}, "largest_force_ev_per_angstrom": 0.023, "relaxed_positions_of_atoms_that_moved_over_0.15_angstrom": {"Hf16": [4.9, 9.93, 8.64], "Hf19": [6.53, 7.25, 10.12], "N26": [5.79, 7.5, 0.47], "N32": [5.57, 10.1, 10.55], "O45": [3.71, 0.11, 7.59], "O50": [9.19, 2.23, 4.76], "O60": [8.23, -0.26, 4.71], "O66": [8.81, 6.3, 9.48], "O78": [7.9, 1.34, 6.82], "O87": [1.21, 0.18, 8.16]}}, {"charge": "0", "unpaired_electrons": 0, "carriers": "on or beside the defect", "lowest_of_the_charges_tried_at_fermi_levels": "above 2.42 eV and below 3.39 eV", "formation_energy_in_hse06_ev": 5.49, "formation_energy_in_r2scan_ev": 5.64, "O_atoms_that_moved_over_1.2_angstrom_and_may_have_moved_the_defect": 1, "shortest_new_or_shortened_unbridged_contacts_between_the_films_cations": ["Si97–Si109 at 2.40 Å"], "other_minima": [{"uncorrected_energy_over_this_in_hse06_ev": 0.29, "unpaired_electrons": 0}], "unpaired_electrons_tried_in_either_method": [0, 2], "starts": {"HSE06": 2, "r²SCAN": 20}, "largest_force_ev_per_angstrom": 0.036, "relaxed_positions_of_atoms_that_moved_over_0.15_angstrom": {"Hf1": [9.74, 8.35, 0.87], "Hf4": [1.31, 8.09, 3.79], "Hf6": [5.31, 7.18, 6.8], "Hf8": [0.59, 6.28, 7.79], "Hf9": [10.45, 5.37, 2.03], "Hf13": [9.37, 8.53, 9.12], "Hf14": [0.53, 10.87, 5.11], "Hf16": [5.79, 9.94, 8.32], "N21": [2.65, 10.18, 10.02], "N23": [10.26, 0.39, 6.44], "N29": [8.09, 8.84, 11.0], "N31": [0.46, 5.04, 9.45], "N33": [6.1, 3.23, 6.95], "N34": [0.3, 6.58, 5.12], "N38": [10.1, 7.44, 7.38], "O41": [4.03, 7.83, 5.34], "O45": [4.02, -0.22, 7.79], "O46": [10.85, 1.85, 8.77], "O56": [9.3, 3.9, 10.67], "O61": [10.18, 10.23, 8.83], "O66": [8.73, 6.41, 9.41], "O67": [0.71, 4.54, 0.8], "O71": [10.85, 8.16, 10.63], "O74": [1.9, 9.35, 5.5], "O75": [1.74, 4.99, 6.66], "O76": [4.95, 7.86, 8.68], "O77": [6.31, 5.74, 8.3], "O78": [6.72, 0.81, 8.05], "O79": [5.68, 9.16, 6.46], "O81": [7.42, 8.61, 8.48], "O82": [10.26, 10.22, 1.22], "O83": [6.73, 9.82, 1.6], "O84": [10.65, 8.9, 4.81], "O85": [3.31, 1.83, 9.2], "O87": [1.45, 0.33, 7.87], "O88": [-0.06, 7.44, 2.3], "Si90": [2.83, 0.33, 8.8], "Si95": [10.98, 0.47, 7.96], "Si97": [8.87, 1.05, 5.71], "Si99": [10.29, 7.54, 5.62], "Si104": [4.01, 10.03, -0.34], "Si109": [6.71, 1.6, 6.63]}}, {"charge": "−1", "unpaired_electrons": 1, "carriers": "on or beside the defect", "lowest_of_the_charges_tried_at_fermi_levels": "above 3.39 eV and below 4.13 eV", "formation_energy_in_hse06_ev": 8.89, "formation_energy_in_r2scan_ev": 8.36, "correction_included_in_hse06_ev": 0.16, "O_atoms_that_moved_over_1.2_angstrom_and_may_have_moved_the_defect": 2, "shortest_new_or_shortened_unbridged_contacts_between_the_films_cations": ["Si97–Si109 at 2.40 Å"], "atoms_with_most_spin": [{"atom": "Hf6", "spin": 0.48, "from_where_the_vacancy_was_made_angstrom": 4.9, "bonds": "O at 2.05, O at 2.10, O at 2.14, O at 2.21, O at 2.28, N at 2.41 Å"}, {"atom": "Hf10", "spin": 0.19, "from_where_the_vacancy_was_made_angstrom": 5.7, "bonds": "N at 2.16, N at 2.17, O at 2.21, O at 2.32, N at 2.34, O at 2.36, O at 2.38 Å"}], "unpaired_electrons_tried_in_either_method": [1], "starts": {"HSE06": 2, "r²SCAN": 31}, "largest_force_ev_per_angstrom": 0.016, "relaxed_positions_of_atoms_that_moved_over_0.15_angstrom": {"Hf1": [9.75, 8.36, 0.88], "Hf4": [1.32, 8.09, 3.81], "Hf6": [5.39, 7.14, 6.87], "Hf8": [0.56, 6.32, 7.77], "Hf9": [10.44, 5.36, 2.02], "Hf13": [9.39, 8.57, 9.11], "Hf14": [0.56, 10.86, 5.14], "Hf16": [5.77, 9.98, 8.38], "Hf17": [10.1, 3.64, 8.8], "N21": [2.66, 10.2, 10.03], "N23": [10.27, 0.38, 6.46], "N29": [8.11, 8.87, 11.07], "N31": [0.45, 5.09, 9.45], "N33": [6.08, 3.16, 6.94], "N34": [0.31, 6.61, 5.16], "N38": [10.07, 7.49, 7.37], "O41": [4.08, 7.86, 5.33], "O45": [4.0, -0.17, 7.8], "O46": [10.86, 1.89, 8.75], "O47": [4.38, 5.2, 6.23], "O48": [3.43, 4.51, 8.58], "O56": [9.28, 3.94, 10.63], "O57": [1.76, 7.67, 8.51], "O61": [10.23, 10.28, 8.89], "O66": [8.62, 6.49, 9.43], "O67": [0.69, 4.54, 0.79], "O69": [10.77, 0.88, 3.48], "O70": [9.52, 6.24, 0.4], "O71": [10.87, 8.18, 10.64], "O74": [1.91, 9.32, 5.52], "O76": [5.06, 7.85, 8.76], "O77": [6.29, 5.65, 8.23], "O78": [6.72, 0.83, 8.09], "O79": [5.61, 9.2, 6.55], "O81": [7.46, 8.86, 8.61], "O82": [10.26, 10.23, 1.25], "O83": [6.75, 9.84, 1.63], "O84": [10.65, 8.9, 4.8], "O85": [3.28, 1.85, 9.22], "O87": [1.45, 0.35, 7.87], "O88": [-0.06, 7.42, 2.32], "Si90": [2.82, 0.35, 8.81], "Si95": [10.98, 0.49, 7.98], "Si96": [0.35, 0.25, 2.29], "Si97": [8.87, 1.03, 5.72], "Si99": [10.27, 7.55, 5.62], "Si100": [8.68, 5.41, 10.68], "Si109": [6.72, 1.56, 6.64]}}, {"charge": "−2", "unpaired_electrons": 0, "carriers": "on or beside the defect", "lowest_of_the_charges_tried_at_fermi_levels": "above 4.13 eV", "formation_energy_in_hse06_ev": 13.02, "formation_energy_in_r2scan_ev": 11.82, "correction_included_in_hse06_ev": 0.52, "O_atoms_that_moved_over_1.2_angstrom_and_may_have_moved_the_defect": 2, "shortest_new_or_shortened_unbridged_contacts_between_the_films_cations": ["Si97–Si109 at 2.39 Å"], "unpaired_electrons_tried_in_either_method": [0], "starts": {"HSE06": 1, "r²SCAN": 35}, "largest_force_ev_per_angstrom": 0.022, "relaxed_positions_of_atoms_that_moved_over_0.15_angstrom": {"Hf1": [9.77, 8.37, 0.85], "Hf4": [1.33, 8.09, 3.8], "Hf6": [5.42, 7.13, 6.94], "Hf8": [0.54, 6.3, 7.79], "Hf9": [10.46, 5.39, 2.06], "Hf10": [8.22, 5.92, 7.07], "Hf13": [9.4, 8.57, 9.04], "Hf14": [0.58, 10.85, 5.15], "Hf16": [5.77, 10.0, 8.43], "Hf19": [6.57, 7.54, 10.2], "N21": [2.67, 10.2, 10.02], "N22": [1.22, 10.13, 3.04], "N23": [10.26, 0.35, 6.46], "N25": [6.83, 5.48, 5.59], "N29": [8.11, 8.88, 11.1], "N31": [0.42, 5.1, 9.48], "N33": [6.05, 3.1, 6.91], "N34": [0.3, 6.59, 5.06], "N38": [10.11, 7.52, 7.33], "O41": [4.13, 7.87, 5.31], "O42": [5.36, 3.43, 4.33], "O45": [4.0, -0.13, 7.78], "O46": [10.85, 1.89, 8.73], "O47": [4.41, 5.17, 6.21], "O48": [3.43, 4.52, 8.58], "O56": [9.26, 3.94, 10.6], "O61": [10.27, 10.28, 8.91], "O66": [8.6, 6.53, 9.47], "O69": [10.76, 0.87, 3.48], "O71": [10.87, 8.17, 10.61], "O74": [1.92, 9.31, 5.52], "O76": [5.14, 7.85, 8.82], "O77": [6.24, 5.56, 8.19], "O78": [6.71, 0.85, 8.11], "O79": [5.58, 9.2, 6.62], "O81": [7.5, 9.05, 8.69], "O82": [10.29, 10.23, 1.24], "O83": [6.76, 9.86, 1.64], "O84": [10.67, 8.9, 4.79], "O85": [3.24, 1.87, 9.23], "O87": [1.44, 0.35, 7.85], "O88": [-0.04, 7.46, 2.29], "Si90": [2.82, 0.36, 8.8], "Si91": [5.72, 4.23, 5.65], "Si92": [6.4, 3.93, 8.39], "Si95": [10.98, 0.49, 7.98], "Si96": [0.35, 0.25, 2.29], "Si97": [8.87, 1.0, 5.71], "Si99": [10.27, 7.53, 5.59], "Si100": [8.69, 5.41, 10.69], "Si109": [6.72, 1.52, 6.63]}}]}